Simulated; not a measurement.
{"formula": "Yb2CoFeO6", "space_group": "C2/m", "property": "Bader charges", "method": {"name": "r²SCAN+U (U = 2.3 eV on Co and 2.5 eV on Fe), with Bader's analysis of the density", "program": "our DFT code", "known_error": "In our tests on over 100 crystals, our DFT code's and VASP's mean charges of an element differed by 0.01 e in the median, and by about 0.3 e at most, in perchlorates, where our DFT code's match a calculation with all the electrons."}, "notes": ["A Bader charge is not an oxidation state: in a salt it's usually smaller, and in an alloy it also counts how the atoms share the space.", "Our own script averages the atoms' charges, and gives any maximum of the density on a bond between two like atoms of a non-metal or metalloid to those atoms.", "The values leave out spin–orbit coupling.", "The remaining notes are on the crystal's structure and ground state.", "r²SCAN binds trivalent Yb too weakly, by about 0.6 eV for each Yb atom beyond its usual error, and divalent YbCl₂ by 0.4, in our tests against measurement. It also puts Yb's filled 4f levels too high, which narrows the gap of a compound of divalent Yb or closes it.", "The ground state's two gaps alone don't show whether spin–orbit coupling has inverted the bands.", "Beside the open 4f shell of trivalent Ce, Eu or Yb, the gap in r²SCAN+U usually opens at the 4f levels, and was 4 to 8 times too narrow in our tests on five oxides.", "r²SCAN+U can choose the wrong magnetic order, or give one to a crystal that really has none.", "With a U, an order of the d orbitals can distort a crystal far more than it really does."], "values": {"mean_charges_e": {"Yb": 2.15, "Co": 1.53, "Fe": 1.9, "O": -1.29}, "mean_basin_volumes_Å3": {"Yb": 12.3, "Co": 7.0, "Fe": 7.1, "O": 11.2}}, "structure": {"cell": {"a": 9.168, "b": 5.263, "c": 5.33, "beta": 124.34}, "sites": [["Yb", "4i", 0.2534, 0, 0.778], ["Co", "2a", 0, 0, 0], ["Fe", "2d", 0, 0.5, 0.5], ["O", "4i", 0.2447, 0, 0.3564], ["O", "8j", 0.0646, 0.2464, 0.8204]], "relaxed_in": "r²SCAN+U (U = 2.3 eV on Co and 2.5 eV on Fe)", "starting_structure": "a calculated one from the Alexandria database"}, "ground_state": {"method": "r²SCAN+U", "program": "our DFT code", "energy_above_hull_meV_per_atom": 83, "magnetic_order": "ferromagnetic", "kind_of_order_is_decided_in_this_method": false}, "notes_on_the_results": {"notes": ["The remaining notes are on the crystal's structure and ground state.", "The crystal's relaxation began in space group R-3 with 10 atoms in the primitive cell, and didn't keep that symmetry."]}, "run_times": {"this_property": ["Our DFT code, r²SCAN+U single point with Bader charges (10 atoms, 7×7×7 k-mesh, spin-polarised): 47 s on 16 vCPUs (Intel Xeon)."]}}